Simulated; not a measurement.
{"formula": "SrZnAl", "space_group": "P-6m2", "property": "optical response and colour of a metal", "method": {"name": "r²SCAN", "program": "dft", "known_error": "In our tests on 21 metals, its reflectance near 633 nm missed the measured one by 4 percentage points in the median, but by 19 to 28 in copper, TiN and AuAl₂, and in an earlier test by 38 in VN."}, "notes": ["The spectrum is that of independent particles, without local fields or spin–orbit coupling. The free electrons' damping isn't calculated, but taken as 0.1 eV. The transitions between bands are smeared by 0.1 eV, and their lifetimes, which would smooth peaks and dips, are left out.", "A reflectance is a flat surface's at normal incidence, and the colour is that of its mirror reflection in daylight. They and ε are means over polarisations. The film is free-standing and has that mean ε, and the sunlight is AM1.5G. The sphere is far smaller than the wavelength, and a value for a range is a mean over photon energy. The dip is the lowest clear local minimum from 390 to 750 nm, and its place is only rough.", "The lowest plasmon is taken as the first energy at which ε₁ rises through zero with an ε₂ under 2, or under 5 if that zero is sharp. The strongest peak of energy loss can lie far higher. Over 8 eV ε₁ often grazes zero, so the plasmon can be many eV wide, and another zero could have counted. Its energy hasn't been tested against measurement."], "values": {"unscreened_plasma_energy_of_free_electrons_eV": 4.75, "least_unscreened_plasma_energy_over_polarisations_eV": 3.96, "polarisation_of_plasmon_and_onset": "along c", "lowest_plasmon_eV": 11.27, "interband_onset_eV": null, "reflectance_percent": {"450 nm": 29, "550 nm": 53, "633 nm": 68, "650 nm": 71}, "permittivity_at_633_nm": {"ε1": -9.4, "ε2": 7.2}, "dip_in_reflectance": {"wavelength_nm": 480, "reflectance_percent": 26}, "interband_ε2": {"0.5 eV": 14, "0.75 eV": 41, "1 eV": 32, "1.25 eV": 18, "1.5 eV": 20, "2 eV": 6.3, "3 eV": 10, "5 eV": 4.1}, "plasmonic_quality_−ε1/ε2_at_633_nm": 1.3, "colour_CIELAB": {"L*": 77, "a*": 6, "b*": 27, "C*": 28}, "sunlight_absorbed_by_an_opaque_piece_percent": 37, "daylight_through_a_10_nm_film_percent": 57, "width_of_hyperbolic_range_eV": 0.0, "absorption_of_a_small_sphere_in_water_um2_per_um3": {"400 to 700 nm": 30, "700 to 1350 nm": 5.7}, "mean_interband_ε2_from_800_to_2500_nm": 27}, "structure": {"cell": {"a": 4.623, "c": 4.167}, "sites": [["Sr", "1a", 0, 0, 0], ["Zn", "1d", "1/3", "2/3", 0.5], ["Al", "1f", "2/3", "1/3", 0.5]], "relaxed_in": "r²SCAN", "starting_structure": "a calculated one from the Alexandria database"}, "ground_state": {"method": "r²SCAN", "program": "dft", "energy_above_hull_meV_per_atom": 42, "magnetic_order": "none"}, "notes_on_the_results": {"notes": ["The free electrons' plasma energy is 4.75 eV (4.0 across c and 6.0 along c). The plasmon is given for light polarised along c, where the crystal conducts best. That polarisation's ε₁ first rises through zero at 2.16 eV, but with an ε₂ of 3.5 that is too damped to count as a plasmon. With such a loss a zero counts only if its width is under a fifth of its energy, and this one's width is 0.88 eV. The lowest zero that is sharp, or has little loss, is the plasmon at 11.27 eV. By axis, the lowest plasmons are: 2.53 eV (a zero at 0.54 eV is too damped) across c and none under 8 eV (a zero at 2.16 eV is too damped) along c.", "Up to 8 eV, the mean ε₂ of the transitions between bands has local peaks of 43 at 0.8 eV and 12 at 3.2 eV. For light polarised along c, the ε₂ of the transitions between bands is already over 1 at 0.3 eV, the lowest energy that is looked at, so no onset is given. A clear window, in which it stays under 1 just above the plasmon, is looked for only where the plasmon lies under 5 eV.", "At 633 nm, by axis, ε is −13 + 9.6i across c and −2.9 + 2.4i along c. Depending on the polarisation, it reflects 74% across c and 56% along c, a contrast of 17 points by the unrounded values.", "Between 0.5 and 5 eV, a small sphere of it in water absorbs with its most prominent peak at 2.39 eV, where its cross-section for each volume is 53 μm² per μm³ and ε is −3.1 + 3.8i for the polarisation that absorbs most. By 5 eV that cross-section has risen further, to 129. The sphere's plasmon needs ε₁ near −3.5 and a small ε₂.", "From 4.44 eV to 5.07 eV, ε₁ is negative for one polarisation and positive for another, and that is the widest of several such stretches. But to count as hyperbolic it has to be larger in size than ε₂ in both, and no such range is 0.05 eV wide. Within that stretch it comes nearest at 4.68 eV, where ε is −4.5 + 4.3i across c and 0.96 + 4.4i along c.", "The remaining notes are on the crystal's structure and ground state.", "Another structure of this formula, one from Alexandria in space group C2/m, lies 26 meV per atom below the crystal."]}, "run_times": {"this_property": ["r²SCAN single point with independent-particle optics (3 atoms, 1,100 k-points, 41 bands, k·p interpolation between the k-points): 30 s on 4 vCPUs (Intel Xeon)."]}}